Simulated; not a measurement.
{"material": "amorphous Y₀.₆Er₀.₄O₁.₅ on SiGe", "family": "amorphous insulators on silicon, germanium and other cubic channels", "design": {"channel": "SiGe", "host": "Y", "guest": "Er", "share": 0.4, "nitrogen": 0}, "what": "one cell of amorphous Y₀.₆Er₀.₄O₁.₅", "formula": "Er16Y24O60", "method": "Quenched from the melt with the learned potential PET-MAD, which also gave the vibrations, and relaxed with its cell in r²SCAN (our DFT code). The gap with vibrations is from one snapshot, so its difference from the gap at rest is noisy. A gap is at Γ. It passes over one filled level for every 20 anions, and up to as many empty ones that are spread over fewer than ten atoms. The optical permittivity is from r²SCAN in VASP.", "check_against_measurements": {"summary": "This method failed its check, against internal photoemission from one group on 12 channels and photoemission from seven groups on silicon. Between channels, a change in the insulator's conduction edge over the channel's valence edge was 0.68 eV off (root mean square), where 0.5 was allowed and predicting no change gives 0.70. A change of insulator was 0.69 eV off for electrons, against 0.64, and 0.87 for holes, against 0.92. Without silica, both were about twice as far off as predicting no change. Against internal photoemission, the conduction edges of insulators other than silica lay 0.5 eV too low on silicon, on average, and 0.5 eV too high on germanium. Barriers for holes were 0.7 eV too high on average, and Al₂O₃'s and HfO₂'s on silicon 0.9 to 2.3 eV too high. Nine of the alloy channels weren't compared, SiGe among them. The channel's gap, which the barrier for electrons subtracts, is unchecked, as are the density, the permittivity and the bonds.", "properties": {}}, "known_limit": "Where our DFT code holds a lanthanide's 4f shell in the core, it uses pslibrary's PAW files with an added f projector. That projector was set by agreement with VASP, so a repeat in VASP isn't wholly independent.", "caveats": ["The learned potential treated Er as Y. DFT has Er with its 4f shell in the core, so the edges leave out any 4f levels.", "By our own rule, a cell is partly crystallised if its cations' strongest Bragg peak is over half a perfect crystal's. Glassy ones have 0.15 to 0.4 of it, and some lie between.", "The hybrid's gaps of these glasses can miss those of real films by about 2 eV either way. Silica's is 9.9 eV against a measured 8.9 (Afanas'ev and Stesmans, 2000)."], "quench_ps": 13.8, "partly_crystallised": false, "density_g_cm3": 6.343, "optical_permittivity_zz": 3.752, "gap_ev": {"r2scan": 3.969, "hse06": 4.976, "dielectric_dependent_pbe0": 5.856, "dielectric_dependent_pbe0_with_vibrations": 5.676}, "cations": {"Er": {"anions_around": 6.0, "median_bond_angstrom": 2.255}, "Y": {"anions_around": 6.083, "median_bond_angstrom": 2.266}}, "largest_force_left_ev_angstrom": 0.025, "structure_from_learned_potential": {"lattice_angstrom": [[11.541, 0.0, 0.0], [0.0, 11.541, 0.0], [0.0, 0.0, 11.541]], "sites_fractional": [["Er", 0.0427, 0.1409, 0.0288], ["Er", 0.2777, 0.7617, 0.6642], ["Er", 0.033, 0.926, 0.4545], ["Y", 0.5187, 0.7027, 0.8483], ["Y", 0.3413, 0.3878, 0.3406], ["O", 0.4923, 0.6475, 0.2307], ["O", 0.6597, 0.7305, 0.9728], ["Er", 0.4774, 0.5439, 0.5972], ["O", 0.9575, 0.5009, 0.0375], ["O", 0.7975, 0.4258, 0.8668], ["O", 0.1218, 0.7599, 0.5445], ["O", 0.4743, 0.3877, 0.1952], ["O", 0.8321, 0.9226, 0.3876], ["Er", 0.5496, 0.4418, 0.0381], ["O", 0.1628, 0.3564, 0.9426], ["O", 0.2492, 0.822, 0.046], ["O", 0.1535, 0.0816, 0.8838], ["O", 0.7653, 0.127, 0.2052], ["Y", 0.5082, 0.229, 0.8255], ["O", 0.7384, 0.6843, 0.2717], ["Y", 0.5119, 0.9834, 0.6605], ["O", 0.562, 0.3829, 0.7001], ["Er", 0.0048, 0.4441, 0.8385], ["O", 0.5013, 0.4082, 0.452], ["Y", 0.297, 0.094, 0.5271], ["O", 0.9763, 0.2869, 0.174], ["Y", 0.9793, 0.7065, 0.6615], ["Y", 0.6324, 0.0964, 0.0715], ["O", 0.8688, 0.672, 0.5071], ["O", 0.2478, 0.0685, 0.0908], ["O", 0.4365, 0.589, 0.9869], ["O", 0.0019, 0.5571, 0.2997], ["O", 0.2871, 0.7779, 0.2887], ["Y", 0.879, 0.9428, 0.2075], ["O", 0.0327, 0.0469, 0.1967], ["Y", 0.8329, 0.3548, 0.0494], ["Y", 0.5927, 0.051, 0.3522], ["Y", 0.6097, 0.2734, 0.548], ["O", 0.1184, 0.6026, 0.8081], ["O", 0.3712, 0.6117, 0.7493], ["Y", 0.214, 0.2248, 0.789], ["O", 0.231, 0.2954, 0.2051], ["O", 0.3292, 0.6364, 0.5057], ["O", 0.9266, 0.7778, 0.0799], ["O", 0.9237, 0.5228, 0.6696], ["Er", 0.7401, 0.492, 0.711], ["Er", 0.791, 0.2283, 0.8], ["Y", 0.4339, 0.7649, 0.4066], ["O", 0.6538, 0.9108, 0.565], ["O", 0.7135, 0.926, 0.0965], ["Y", 0.1136, 0.4378, 0.1398], ["O", 0.3754, 0.1417, 0.7187], ["O", 0.9378, 0.8991, 0.6178], ["Er", 0.8139, 0.8452, 0.9464], ["O", 0.6402, 0.1295, 0.7154], ["O", 0.4624, 0.0936, 0.9599], ["O", 0.9607, 0.1108, 0.4439], ["O", 0.6599, 0.2591, 0.9673], ["O", 0.9223, 0.0071, 0.949], ["Y", 0.8023, 0.0282, 0.5646], ["Y", 0.1132, 0.1939, 0.3215], ["Y", 0.9077, 0.491, 0.4625], ["O", 0.4057, 0.344, 0.9371], ["O", 0.1904, 0.5839, 0.0343], ["O", 0.0504, 0.8212, 0.2975], ["O", 0.4365, 0.8672, 0.8009], ["Er", 0.6179, 0.768, 0.1593], ["Y", 0.3686, 0.2099, 0.0986], ["Y", 0.6115, 0.5104, 0.3147], ["Y", 0.3266, 0.6591, 0.1398], ["O", 0.7178, 0.1561, 0.4474], ["O", 0.2501, 0.256, 0.4443], ["O", 0.3736, 0.8923, 0.5545], ["O", 0.0019, 0.3317, 0.4238], ["O", 0.1388, 0.1016, 0.6423], ["O", 0.5775, 0.6418, 0.462], ["O", 0.7952, 0.3211, 0.6283], ["O", 0.9448, 0.7866, 0.8295], ["O", 0.2425, 0.5329, 0.266], ["Er", 0.8807, 0.6165, 0.1694], ["Er", 0.151, 0.6699, 0.3741], ["Er", 0.3057, 0.963, 0.9238], ["Y", 0.1916, 0.9275, 0.2098], ["O", 0.6147, 0.632, 0.7078], ["O", 0.9363, 0.2579, 0.921], ["O", 0.5039, 0.1243, 0.2037], ["O", 0.573, 0.8683, 0.3206], ["O", 0.1786, 0.8533, 0.8071], ["O", 0.1933, 0.0223, 0.3813], ["Er", 0.0962, 0.7337, 0.9435], ["Er", 0.2841, 0.505, 0.8892], ["O", 0.9025, 0.1162, 0.7037], ["Er", 0.0248, 0.981, 0.7749], ["Y", 0.8455, 0.239, 0.3351], ["Y", 0.0066, 0.2351, 0.5903], ["Y", 0.7251, 0.7713, 0.4486], ["O", 0.7131, 0.482, 0.1355], ["O", 0.1014, 0.344, 0.7079], ["O", 0.49, 0.1153, 0.499], ["O", 0.7583, 0.4075, 0.3861]]}, "structure_after_r2scan": {"lattice_angstrom": [[11.651, 0.1, 0.227], [0.1, 11.486, 0.093], [0.227, 0.093, 11.293]], "sites_fractional": [["Er", 0.9759, 0.1344, 0.0328], ["Er", 0.275, 0.7628, 0.6743], ["Er", 0.0677, 0.9357, 0.4821], ["Y", 0.5145, 0.706, 0.8544], ["Y", 0.3376, 0.3827, 0.3462], ["O", 0.4945, 0.6572, 0.2299], ["O", 0.6441, 0.7713, 0.9741], ["Er", 0.4684, 0.5383, 0.6022], ["O", 0.96, 0.4951, 0.0473], ["O", 0.8131, 0.4491, 0.8479], ["O", 0.1253, 0.7588, 0.5563], ["O", 0.4782, 0.3943, 0.2001], ["O", 0.7845, 0.9382, 0.3917], ["Er", 0.5423, 0.4345, 0.0316], ["O", 0.1601, 0.3708, 0.9451], ["O", 0.2416, 0.8129, 0.0403], ["O", 0.119, 0.0783, 0.902], ["O", 0.8029, 0.1985, 0.1332], ["Y", 0.5039, 0.2263, 0.8247], ["O", 0.7537, 0.7112, 0.2769], ["Y", 0.508, 0.9806, 0.6727], ["O", 0.4905, 0.3671, 0.69], ["Er", 0.0136, 0.4402, 0.8309], ["O", 0.5008, 0.4098, 0.444], ["Y", 0.3048, 0.0818, 0.5274], ["O", 0.0122, 0.2688, 0.1734], ["Y", 0.9824, 0.7064, 0.6698], ["Y", 0.67, 0.0983, 0.0471], ["O", 0.8303, 0.6581, 0.5543], ["O", 0.2789, 0.0502, 0.089], ["O", 0.4352, 0.5797, 0.9824], ["O", 0.0022, 0.5733, 0.3184], ["O", 0.2797, 0.7678, 0.2885], ["Y", 0.8962, 0.8916, 0.2417], ["O", 0.0274, 0.0178, 0.1777], ["Y", 0.8165, 0.3726, 0.0323], ["Y", 0.6103, 0.0438, 0.3543], ["Y", 0.5954, 0.2748, 0.548], ["O", 0.1183, 0.6048, 0.8088], ["O", 0.367, 0.6191, 0.7526], ["Y", 0.2144, 0.2245, 0.8359], ["O", 0.2544, 0.2857, 0.2075], ["O", 0.3209, 0.6284, 0.5091], ["O", 0.9316, 0.7599, 0.0875], ["O", 0.9585, 0.5102, 0.6557], ["Er", 0.7607, 0.5321, 0.6945], ["Er", 0.791, 0.2569, 0.7762], ["Y", 0.4247, 0.7581, 0.4058], ["O", 0.6621, 0.9082, 0.6016], ["O", 0.738, 0.9329, 0.1302], ["Y", 0.1227, 0.4258, 0.1325], ["O", 0.3604, 0.1142, 0.7496], ["O", 0.9345, 0.9021, 0.6176], ["Er", 0.8137, 0.8449, 0.9635], ["O", 0.6461, 0.1485, 0.7046], ["O", 0.5002, 0.0879, 0.9622], ["O", 0.9739, 0.0972, 0.427], ["O", 0.6558, 0.2843, 0.9425], ["O", 0.8611, 0.0231, 0.9238], ["Y", 0.8042, 0.0368, 0.5619], ["Y", 0.125, 0.1774, 0.3015], ["Y", 0.9073, 0.4866, 0.4631], ["O", 0.3938, 0.329, 0.9495], ["O", 0.1956, 0.5822, 0.0338], ["O", 0.0524, 0.823, 0.3278], ["O", 0.4178, 0.8607, 0.8033], ["Er", 0.6224, 0.7824, 0.1713], ["Y", 0.3972, 0.187, 0.107], ["Y", 0.6052, 0.5105, 0.3055], ["Y", 0.3284, 0.6512, 0.1406], ["O", 0.7236, 0.1737, 0.4344], ["O", 0.2305, 0.2448, 0.4557], ["O", 0.3759, 0.8872, 0.5599], ["O", 0.9962, 0.3269, 0.4202], ["O", 0.1363, 0.0523, 0.6225], ["O", 0.5706, 0.6396, 0.4634], ["O", 0.7525, 0.3698, 0.612], ["O", 0.9438, 0.7921, 0.8381], ["O", 0.2406, 0.5257, 0.2703], ["Er", 0.8751, 0.5962, 0.1863], ["Er", 0.1543, 0.6639, 0.3865], ["Er", 0.2882, 0.9571, 0.9147], ["Y", 0.1912, 0.9173, 0.2023], ["O", 0.6004, 0.6175, 0.7144], ["O", 0.9293, 0.2705, 0.9063], ["O", 0.5504, 0.1278, 0.1986], ["O", 0.5601, 0.8679, 0.3325], ["O", 0.1654, 0.8564, 0.8106], ["O", 0.2159, 0.0155, 0.3705], ["Er", 0.0921, 0.7274, 0.9508], ["Er", 0.2868, 0.5057, 0.8864], ["O", 0.9099, 0.1427, 0.6829], ["Er", 0.01, 0.9842, 0.7748], ["Y", 0.858, 0.2467, 0.3155], ["Y", 0.0515, 0.2263, 0.5742], ["Y", 0.707, 0.7724, 0.4701], ["O", 0.6945, 0.5077, 0.1119], ["O", 0.1202, 0.3218, 0.7164], ["O", 0.4935, 0.1085, 0.5044], ["O", 0.7897, 0.4354, 0.3231]]}, "run_times": ["r²SCAN and HSE06 on the channel's crystal in our DFT code (8 atoms): 40 s on 16 vCPUs (AMD EPYC).", "melt, quench and vibrations of the glass with PET-MAD, 6 runs (100 atoms): 2,174 to 2,250 s each on 4 vCPUs (AMD EPYC).", "r²SCAN relaxation of the glass in our DFT code, 6 runs (100 atoms): 109 to 441 s each on 16 vCPUs (AMD EPYC, Intel Xeon).", "levels of the glass in our DFT code, once with HSE06 and twice with dielectric-dependent PBE0, 6 runs (100 atoms): 219 to 550 s each on 16 vCPUs (AMD EPYC, Intel Xeon).", "melt and quench of the insulator on the channel with PET-MAD, 10 runs (219 atoms): 588 to 1,283 s each on 16 vCPUs (AMD EPYC, Intel Xeon).", "r²SCAN relaxation of the stack in our DFT code, 10 runs (219 atoms): 233 to 487 s each on 16 vCPUs (AMD EPYC, Intel Xeon)."]}